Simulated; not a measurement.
{"material": "amorphous Zr₀.₈Tm₀.₂O₁.₉ on GaN", "family": "amorphous insulators on GaN and silicon carbide", "design": {"channel": "GaN", "host": "Zr", "guest": "Tm", "share": 0.2, "nitrogen": 0}, "what": "one cell of amorphous Zr₀.₈Tm₀.₂O₁.₉", "formula": "Tm6Zr24O57", "method": "Quenched from the melt with the learned potential PET-MAD, which also gave the vibrations, and relaxed with its cell in r²SCAN (our DFT code). The gap with vibrations is from one snapshot, so its difference from the gap at rest is noisy. A gap is at Γ. It passes over one filled level for every 20 anions, and up to as many empty ones that are spread over fewer than ten atoms. The optical permittivity is from r²SCAN in VASP.", "check_against_measurements": {"summary": "Barriers for holes were compared with 18 photoemission values from three groups, mostly of simple oxides on GaN. A change of insulator within one group's values was 0.63 eV off, against 1.03 eV for predicting no change, but among the metal oxides alone it was hardly better than predicting no change. Barriers for electrons failed the same check (1.6 eV off, no better than no change), and oxynitrides, the interface's own dipole and the other properties are unchecked.", "properties": {"barrier for holes": {"bar": "missed, with an error in a change of 0.63 eV, where 0.5 was allowed and predicting no change gives 1.03", "least_change_taken_as_resolved": "0.65 eV"}}, "failed": {"barrier for electrons": "an error in a change of 1.63 eV, against a bar of 0.50 and 1.60 for predicting no change"}}, "known_limit": "Against 12 measured cases on GaN and SiC, ten of this method's conduction edges were within about 0.8 eV, as often high as low. MgO's was about 3 eV too low, and that of an oxide of Al and Ti 1.5 eV too high. So a change in the barrier for electrons between insulators was no better than predicting none. Where our DFT code holds a lanthanide's 4f shell in the core, it uses pslibrary's PAW files with an added f projector. That projector was set by agreement with VASP, so a repeat in VASP isn't wholly independent.", "caveats": ["The learned potential treated Tm as Lu. DFT has Tm with its 4f shell in the core, so the edges leave out any 4f levels.", "By our own rule, a cell is partly crystallised if its cations' strongest Bragg peak is over half a perfect crystal's. Glassy ones have 0.15 to 0.4 of it, and some lie between.", "The hybrid's gaps of these glasses can miss those of real films by about 2 eV either way. Silica's is 9.9 eV against a measured 8.9 (Afanas'ev and Stesmans, 2000), and MgO's barriers on GaN are 2.3 eV for holes and 0.1 for electrons, against a measured 1.2 and 2.8 (Supardan and colleagues, 2019)."], "quench_ps": 13.8, "partly_crystallised": false, "density_g_cm3": 6.004, "optical_permittivity_zz": 4.371, "gap_ev": {"r2scan": 4.067, "hse06": 5.127, "dielectric_dependent_pbe0": 5.694, "dielectric_dependent_pbe0_with_vibrations": 5.628}, "cations": {"Tm": {"anions_around": 6.667, "median_bond_angstrom": 2.248}, "Zr": {"anions_around": 6.333, "median_bond_angstrom": 2.131}}, "largest_force_left_ev_angstrom": 0.042, "structure_from_learned_potential": {"lattice_angstrom": [[10.457, 0.0, 0.0], [0.0, 10.457, 0.0], [0.0, 0.0, 10.457]], "sites_fractional": [["Tm", 0.2944, 0.2474, 0.2832], ["O", 0.8364, 0.3643, 0.3336], ["O", 0.43, 0.2001, 0.4385], ["Zr", 0.8437, 0.2538, 0.1618], ["O", 0.9851, 0.378, 0.5413], ["O", 0.0134, 0.221, 0.2635], ["O", 0.6326, 0.5274, 0.9068], ["O", 0.3581, 0.5531, 0.0414], ["Zr", 0.0076, 0.8111, 0.7685], ["O", 0.1702, 0.1017, 0.4524], ["O", 0.5195, 0.774, 0.8847], ["Zr", 0.7761, 0.9518, 0.5296], ["Zr", 0.0167, 0.639, 0.0433], ["O", 0.7511, 0.1067, 0.2352], ["Zr", 0.3694, 0.5495, 0.6184], ["O", 0.1868, 0.7122, 0.131], ["O", 0.688, 0.8926, 0.0408], ["Zr", 0.2834, 0.8803, 0.2093], ["Zr", 0.7898, 0.9022, 0.198], ["O", 0.1972, 0.0603, 0.1958], ["Zr", 0.3258, 0.7212, 0.9467], ["Tm", 0.8003, 0.2789, 0.5144], ["O", 0.6493, 0.6468, 0.3926], ["O", 0.115, 0.8788, 0.6151], ["O", 0.0698, 0.6382, 0.6497], ["Zr", 0.7413, 0.6318, 0.5608], ["O", 0.967, 0.9692, 0.1497], ["O", 0.7499, 0.9757, 0.7382], ["O", 0.4541, 0.3161, 0.9459], ["Tm", 0.0757, 0.0774, 0.0108], ["O", 0.3242, 0.5989, 0.8023], ["O", 0.1861, 0.4115, 0.2032], ["Tm", 0.2646, 0.4067, 0.8976], ["O", 0.6896, 0.4375, 0.5465], ["O", 0.0014, 0.9911, 0.8408], ["Zr", 0.4939, 0.7585, 0.4207], ["O", 0.4493, 0.1373, 0.1624], ["Zr", 0.5699, 0.9079, 0.7548], ["O", 0.8459, 0.7181, 0.1469], ["O", 0.9551, 0.4977, 0.163], ["O", 0.8221, 0.528, 0.7228], ["Zr", 0.039, 0.7353, 0.4747], ["Zr", 0.4017, 0.1215, 0.9811], ["O", 0.3283, 0.9223, 0.0161], ["O", 0.6576, 0.9013, 0.3512], ["Zr", 0.2779, 0.9516, 0.5403], ["O", 0.6156, 0.6187, 0.1296], ["O", 0.8968, 0.6064, 0.4232], ["Zr", 0.6953, 0.7065, 0.9838], ["O", 0.2101, 0.4077, 0.6926], ["O", 0.4591, 0.365, 0.6778], ["O", 0.7245, 0.2556, 0.731], ["O", 0.23, 0.2016, 0.9565], ["O", 0.8867, 0.7119, 0.9046], ["O", 0.1387, 0.7574, 0.8968], ["O", 0.0123, 0.2648, 0.7539], ["O", 0.6368, 0.8123, 0.5841], ["Zr", 0.0065, 0.4742, 0.7279], ["Tm", 0.5582, 0.0819, 0.3273], ["O", 0.9091, 0.8999, 0.389], ["O", 0.6567, 0.1178, 0.5112], ["Zr", 0.0382, 0.4303, 0.344], ["Zr", 0.1406, 0.2467, 0.592], ["O", 0.0718, 0.4985, 0.915], ["O", 0.4006, 0.5713, 0.4274], ["Zr", 0.8712, 0.1362, 0.7863], ["Zr", 0.3056, 0.5577, 0.2528], ["O", 0.9009, 0.1872, 0.9837], ["O", 0.3968, 0.9412, 0.3667], ["Zr", 0.5337, 0.4423, 0.0701], ["O", 0.5522, 0.5971, 0.6568], ["O", 0.9091, 0.1016, 0.5767], ["O", 0.5115, 0.0786, 0.8273], ["O", 0.411, 0.7357, 0.2398], ["O", 0.1408, 0.5994, 0.3732], ["Zr", 0.478, 0.1784, 0.6194], ["O", 0.7041, 0.3761, 0.1261], ["O", 0.4332, 0.4043, 0.2309], ["O", 0.2004, 0.3479, 0.4381], ["Zr", 0.0423, 0.0357, 0.3248], ["Zr", 0.6364, 0.4312, 0.741], ["Tm", 0.7671, 0.5489, 0.2566], ["O", 0.3505, 0.7616, 0.5621], ["O", 0.1561, 0.8649, 0.3641], ["O", 0.288, 0.1334, 0.6602], ["O", 0.8773, 0.7846, 0.6079], ["O", 0.4606, 0.9766, 0.6124]]}, "structure_after_r2scan": {"lattice_angstrom": [[10.482, -0.17, 0.135], [-0.17, 10.405, 0.113], [0.135, 0.113, 10.44]], "sites_fractional": [["Tm", 0.2913, 0.2455, 0.2843], ["O", 0.8356, 0.36, 0.3379], ["O", 0.4316, 0.1988, 0.4343], ["Zr", 0.8511, 0.2617, 0.1595], ["O", 0.987, 0.3779, 0.5429], ["O", 0.0156, 0.223, 0.2653], ["O", 0.6369, 0.5315, 0.9096], ["O", 0.3609, 0.5527, 0.0395], ["Zr", 0.0068, 0.8094, 0.7668], ["O", 0.1714, 0.1049, 0.4471], ["O", 0.5205, 0.7754, 0.8914], ["Zr", 0.7763, 0.9525, 0.5322], ["Zr", 0.0167, 0.6386, 0.0419], ["O", 0.7599, 0.1054, 0.2309], ["Zr", 0.3668, 0.5479, 0.6182], ["O", 0.1901, 0.7118, 0.1267], ["O", 0.6945, 0.8934, 0.0448], ["Zr", 0.2847, 0.8828, 0.2062], ["Zr", 0.7931, 0.9008, 0.2007], ["O", 0.2006, 0.0633, 0.191], ["Zr", 0.325, 0.7227, 0.947], ["Tm", 0.7992, 0.2805, 0.5234], ["O", 0.6506, 0.6501, 0.3962], ["O", 0.1138, 0.8789, 0.6104], ["O", 0.0678, 0.6366, 0.6486], ["Zr", 0.7344, 0.6303, 0.5658], ["O", 0.9737, 0.9657, 0.1493], ["O", 0.7468, 0.9707, 0.7426], ["O", 0.4648, 0.3239, 0.9357], ["Tm", 0.0798, 0.074, 0.0034], ["O", 0.3222, 0.6048, 0.8006], ["O", 0.1861, 0.4125, 0.2026], ["Tm", 0.2655, 0.4105, 0.898], ["O", 0.682, 0.4325, 0.553], ["O", 0.9987, 0.9889, 0.8383], ["Zr", 0.4951, 0.7617, 0.4156], ["O", 0.4561, 0.1423, 0.1567], ["Zr", 0.5644, 0.9073, 0.7532], ["O", 0.8484, 0.7164, 0.1474], ["O", 0.9526, 0.4911, 0.162], ["O", 0.8199, 0.5221, 0.7226], ["Zr", 0.0368, 0.7319, 0.4743], ["Zr", 0.4064, 0.1267, 0.9773], ["O", 0.3263, 0.9275, 0.0104], ["O", 0.655, 0.9041, 0.3505], ["Zr", 0.2782, 0.9526, 0.5331], ["O", 0.6173, 0.6154, 0.1348], ["O", 0.8943, 0.6038, 0.4252], ["Zr", 0.6977, 0.7087, 0.9865], ["O", 0.2093, 0.4102, 0.6926], ["O", 0.4527, 0.3612, 0.6789], ["O", 0.7263, 0.2553, 0.7416], ["O", 0.2366, 0.2052, 0.9546], ["O", 0.8866, 0.7061, 0.9047], ["O", 0.1371, 0.7602, 0.8953], ["O", 0.0124, 0.2626, 0.7559], ["O", 0.6322, 0.8142, 0.5857], ["Zr", 0.002, 0.4706, 0.7306], ["Tm", 0.5639, 0.0875, 0.3222], ["O", 0.9069, 0.9015, 0.3902], ["O", 0.6565, 0.1163, 0.513], ["Zr", 0.0381, 0.4297, 0.3451], ["Zr", 0.1399, 0.2467, 0.5926], ["O", 0.0707, 0.4974, 0.9153], ["O", 0.4025, 0.5712, 0.4265], ["Zr", 0.8667, 0.1319, 0.7928], ["Zr", 0.3073, 0.558, 0.2528], ["O", 0.9056, 0.1831, 0.9857], ["O", 0.3982, 0.9452, 0.3607], ["Zr", 0.537, 0.4413, 0.0725], ["O", 0.5508, 0.5935, 0.6639], ["O", 0.907, 0.1027, 0.582], ["O", 0.5116, 0.0814, 0.8217], ["O", 0.4114, 0.7404, 0.2357], ["O", 0.1407, 0.6007, 0.3705], ["Zr", 0.4739, 0.1786, 0.6158], ["O", 0.701, 0.3701, 0.1328], ["O", 0.4305, 0.4056, 0.2328], ["O", 0.2026, 0.3519, 0.4385], ["Zr", 0.0443, 0.037, 0.3218], ["Zr", 0.6278, 0.4248, 0.7516], ["Tm", 0.7659, 0.5457, 0.2629], ["O", 0.3482, 0.7603, 0.5543], ["O", 0.1546, 0.8658, 0.3596], ["O", 0.2831, 0.1316, 0.6565], ["O", 0.8741, 0.7825, 0.6105], ["O", 0.4527, 0.9753, 0.6144]]}, "run_times": ["r²SCAN and HSE06 on the channel's crystal in our DFT code (4 atoms): 11 s on 16 vCPUs (Intel Xeon).", "melt, quench and vibrations of the glass with PET-MAD, 6 runs (87 atoms): 1,314 to 1,833 s each on 4 vCPUs (AMD EPYC).", "r²SCAN relaxation of the glass in our DFT code, 6 runs (87 atoms): 133 to 498 s each on 16 vCPUs (AMD EPYC, Intel Xeon).", "levels of the glass in our DFT code, once with HSE06 and twice with dielectric-dependent PBE0, 6 runs (87 atoms): 138 to 390 s each on 16 vCPUs (AMD EPYC, Intel Xeon).", "melt and quench of the insulator on the channel with PET-MAD, 10 runs (293 atoms): 1,322 to 3,260 s each on 16 vCPUs (AMD EPYC).", "r²SCAN relaxation of the stack in our DFT code, 10 runs (383 atoms): 284 to 742 s each on 16 vCPUs (AMD EPYC, Intel Xeon)."]}